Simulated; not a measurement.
{"formula": "PbUO2(SeO3)2", "space_group": "Pmc2_1", "property": "band gap", "method": {"name": "HSE06, without phonons or spin–orbit coupling, but for the values that name the coupling", "program": "dft", "known_error": ""}, "notes": ["The change that spin–orbit coupling makes to the gap is from HSE06 made self-consistent with it.", "HSE06's band edges weren't searched for again with the coupling, so its gap with that may really be narrower.", "Coordinates of k are in the reciprocal axes of the conventional cell."], "caution": "The crystal's structure or ground state is in some doubt; see the notes after the results.", "values": {"band_gap_eV": 3.55, "gap_type": "direct", "valence_top_at": "zone-boundary point k = (0, 0.5, 0)", "conduction_bottom_at": "zone-boundary point k = (0, 0.5, 0)", "least_direct_gap_eV": 3.55, "band_gap_with_spin_orbit_eV": 3.31, "gap_type_with_spin_orbit": "indirect, but nearly direct", "least_direct_gap_with_spin_orbit_eV": 3.33}, "structure": {"cell": {"a": 11.955, "b": 5.922, "c": 11.464}, "sites": [["Pb", "2a", 0, 0.0082, 0], ["Pb", "2b", 0.5, 0.4377, 0.2003], ["U", "4c", 0.2481, 0.5039, 0.4454], ["Se", "2a", 0, 0.3531, 0.2516], ["Se", "2b", 0.5, 0.1043, 0.9326], ["Se", "4c", 0.2677, 0.1391, 0.669], ["O", "2a", 0, 0.0893, 0.1995], ["O", "2b", 0.5, 0.1993, 0.7948], ["O", "4c", 0.1073, 0.3318, 0.3503], ["O", "4c", 0.1529, 0.3249, 0.0313], ["O", "4c", 0.1652, 0.1975, 0.5692], ["O", "4c", 0.2197, 0.2508, 0.7951], ["O", "4c", 0.3463, 0.3406, 0.3589], ["O", "4c", 0.3518, 0.3509, 0.6135], ["O", "4c", 0.3902, 0.245, 0.9969]], "relaxed_in": "r²SCAN", "starting_structure": "a measured one from the Crystallography Open Database"}, "ground_state": {"method": "r²SCAN", "program": "dft", "energy_above_hull_meV_per_atom": 0, "band_gap_eV": 2.17, "band_gap_with_spin_orbit_eV": 1.98, "magnetic_order": "none"}, "notes_on_the_results": {"notes": ["The conduction bands are as low at Γ, to within 0.01 eV.", "A uranyl group also absorbs light from about 2.5 eV (Skrodzki et al., 2018, Sci. Rep. 8, 11629), by an excitation within the group, which a band gap leaves out.", "The remaining notes are on the crystal's structure and ground state.", "The ground state's band edges weren't searched for again with spin–orbit coupling, so its gap with that may be too wide."]}, "run_times": {"this_property": ["HSE06 single point with band energies (48 atoms, 8 k-points, bands at 4 k-points): 5.3 min on 32 vCPUs (AMD EPYC).", "HSE06 single point with band energies (48 atoms, 4 k-points, bands at 1 k-point): 4.0 min on 16 vCPUs (AMD EPYC).", "HSE06+SOC single point with band energies (48 atoms, 4 k-points, bands at 1 k-point): 15 min on 32 vCPUs (AMD EPYC).", "Together these used 12 vCPU-hours."]}}